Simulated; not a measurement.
{"formula": "Rh2Ga2Ge", "space_group": "P-3m1", "property": "band gap", "method": {"name": "HSE06, without phonons or spin–orbit coupling", "program": "dft", "known_error": "In our tests HSE06 closed several narrow gaps, of up to 0.3 eV, and an optical one of 0.75 eV. A zero can also be false where the real crystal has a lower symmetry."}, "structure": {"cell": {"a": 4.132, "c": 5.244}, "sites": [["Rh", "2d", "1/3", "2/3", 0.1508], ["Ga", "2d", "1/3", "2/3", 0.6306], ["Ge", "1a", 0, 0, 0]], "relaxed_in": "r²SCAN", "starting_structure": "a calculated one from the Alexandria database"}, "values": {"band_gap_eV": 0.0}, "ground_state": {"method": "r²SCAN", "program": "dft", "energy_above_hull_meV_per_atom": 82, "band_gap_eV": 0.0, "magnetic_order": "none"}, "run_times": {"this_property": ["HSE06 single point with band energies (5 atoms, 240 k-points, bands at 4 k-points): 20 s on 16 vCPUs (Intel Xeon)."]}}